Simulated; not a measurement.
{"formula": "KYCu2P2", "space_group": "P-3m1", "property": "electric field gradients and quadrupole couplings", "method": {"name": "r²SCAN", "program": "our DFT code", "known_error": "In our tests on 74 crystals, 83 quadrupole couplings of various elements lay typically 10% from the measured ones, and within 25% four times in five, though small ones can be far off."}, "notes": ["The gradients are for atoms at rest. Vzz is the tensor's principal value of largest size. A coupling is the size of eQVzz/h, for the isotope's tabulated quadrupole moment Q (Stone, IAEA, INDC(NDS)-0833, 2021)."], "caution": "Some of these results are doubtful; see the notes after them.", "structure": {"cell": {"a": 3.998, "c": 8.698}, "sites": [["K", "1a", 0, 0, 0], ["Y", "1b", 0, 0, 0.5], ["Cu", "2d", "1/3", "2/3", 0.2835], ["P", "2d", "1/3", "2/3", 0.7073]], "relaxed_in": "r²SCAN", "starting_structure": "a calculated one from the Alexandria database"}, "values": {"sites": {"K": {"Vzz_1e21_V_per_m2": -2.58, "asymmetry": 0.0, "isotope": "39K", "quadrupole_coupling_size_MHz": 3.76, "highest_NQR_line_MHz": 1.88}, "Y": {"Vzz_1e21_V_per_m2": 0.14, "asymmetry": 0.0}, "Cu": {"Vzz_1e21_V_per_m2": 10.1, "asymmetry": 0.0, "Vzz_axis": "along c", "isotope": "63Cu", "quadrupole_coupling_size_MHz": 53.9, "highest_NQR_line_MHz": 26.9}, "P": {"Vzz_1e21_V_per_m2": -1.43, "asymmetry": 0.0}}}, "ground_state": {"method": "r²SCAN", "program": "our DFT code", "energy_above_hull_meV_per_atom": 0, "magnetic_order": "none"}, "repeats": [{"of": "a calculation of field gradients", "report": ["Electric field gradients at Cu, by VASP in r²SCAN, for the crystal at rest. Vzz is the tensor's principal value of largest size, in 10²¹ V/m², and η its asymmetry. C_Q is the size of eQVzz/h, for ⁶³Cu, which has spin 3/2 and Q = −220 mb. Every atom is held where it was in our DFT code's calculation of the field gradients.", "Cu: Vzz = +10.2 along c and η = 0, so ⁶³Cu has C_Q = 54.2 MHz and its NQR line at 27.1 MHz.", "Vzz at other sites: K −2.51, Y +0.11, P −1.33.", "In our tests in r²SCAN, gradients of over 10²¹ V/m² differed between the two codes by 2.5% in the median, and by 14% or more at one site in ten.", "The number of sites follows from the structure, which the repeat holds, so it isn't checked."]}], "notes_on_the_results": {"notes": ["By Löwdin's projections, Cu's d orbitals hold 9.74 electrons, and dxy + dx²−y² − (dxz + dyz)/2 − dz² is −0.06, with z along the axis of Vzz. These counts move charge from anions to cations, so they compare only between sites with like neighbours, and to about 0.03 electron. A positive imbalance makes Vzz more positive, but uneven p orbitals, which aren't counted, often outweigh it.", "At K, Y and P, a coarser mesh of k-points may change the gradient by up to a quarter, or by 0.04 × 10²¹ V/m² where it is small."]}, "run_times": {"this_property": ["Our DFT code, r²SCAN single point with electric field gradients (6 atoms, 4,320 k-points): 22 s on 16 vCPUs (Intel Xeon).", "Our DFT code, r²SCAN single point with electric field gradients (6 atoms, 1,944 k-points): 30 s on 4 vCPUs (Intel Xeon).", "Our DFT code, r²SCAN single point (6 atoms, 882 k-points): 20 s on 4 vCPUs (Intel Xeon).", "Together these used 9.2 vCPU-minutes."]}}